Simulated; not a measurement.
{"formula": "Sc5As2Te2", "space_group": "Cmce", "property": "Bader charges", "method": {"name": "r²SCAN, with Bader's analysis of the density", "program": "our DFT code", "known_error": "In our tests on over 100 crystals, our DFT code's and VASP's mean charges of an element differed by 0.01 e in the median, and by about 0.3 e at most, in perchlorates, where our DFT code's match a calculation with all the electrons."}, "notes": ["Sites are numbered by element in the order of the structure's list, and are given only where an element's atoms differ by 0.05 e or more.", "A Bader charge is not an oxidation state: in a salt it's usually smaller, and in an alloy it also counts how the atoms share the space.", "Our own script averages the atoms' charges, and gives any maximum of the density on a bond between two like atoms of a non-metal or metalloid to those atoms.", "Electrons between the atoms, as in an electride, count as an atom's unless the density has a maximum there.", "The values leave out spin–orbit coupling.", "The remaining notes are on the crystal's structure and ground state.", "r²SCAN can give a metal moments that are too large, or that the real one lacks, and can choose the wrong order."], "structure": {"cell": {"a": 14.219, "b": 7.445, "c": 7.446}, "sites": [["Sc", "4a", 0, 0, 0], ["Sc", "16g", 0.1218, 0.151, 0.3455], ["As", "8f", 0, 0.1498, 0.6468], ["Te", "8d", 0.2033, 0, 0]], "relaxed_in": "r²SCAN", "starting_structure": "a calculated one from the Alexandria database"}, "values": {"mean_charges_e": {"Sc": 1.42, "As": -1.99, "Te": -1.57}, "charges_of_unlike_sites_e": {"Sc1": 1.35, "Sc2": 1.44}, "mean_basin_volumes_Å3": {"Sc": 12.5, "As": 28.9, "Te": 38.3}}, "ground_state": {"method": "r²SCAN", "program": "our DFT code", "energy_above_hull_meV_per_atom": 109, "magnetic_order": "antiferromagnetic"}, "run_times": {"this_property": ["Our DFT code, r²SCAN single point with Bader charges (36 atoms, 144 k-points, spin-polarised): 2.8 min on 16 vCPUs (AMD EPYC)."]}}